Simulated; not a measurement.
{"formula": "MgGaAlF6", "space_group": "P312", "property": "relaxed structure and formation energy", "method": {"name": "r²SCAN", "program": "dft", "known_error": "On oxides and halides in our tests, it missed measured formation enthalpies by 0.07 eV per atom and volumes by 1% on average. Its competing phases and elements may have used one too. Put on one zero, their energies agreed within 0.13 meV per atom in nine of ten, but about one magnetic run in fifty ended in another state."}, "notes": ["A learned potential took the relaxation's first steps, and DFT finished it. No distortion of lower symmetry was looked for, except any that an order of spins or orbitals brings, so the crystal may be unstable against one.", "The hull is built from a list of measured and predicted phases of these elements, in the same method. Most of those were relaxed by a learned potential and then loosely by DFT, which in a few left the potential's cell as it was.", "Our list of phases has no other structure of this formula, so none was compared.", "The gap of a halide in r²SCAN is typically 25 to 35% too narrow, by our tests."], "values": {"formation_energy_eV_per_atom": -3.305, "energy_above_hull_meV_per_atom": 123, "cohesive_energy_eV_per_atom": 4.8, "band_gap_eV": 5.06, "gap_is_direct": false, "least_direct_gap_eV": 5.25, "density_g_per_cm3": 3.08, "volume_Å3_per_atom": 14.09, "magnetic_order": "none", "dimensions_of_bonding": 3, "is_polar": false, "nearest_neighbours_Å": {"Al–F": 1.82, "Mg–F": 1.99, "Ga–F": 2.63}, "neighbours": {"Mg": "6 F at 1.99 Å [MgF₆ octahedron, angles 74 to 96°]", "Ga": "6 F at 2.63 Å [GaF₆ octahedron, angles 79 to 105°]", "Al": "6 F at 1.82 Å [AlF₆ octahedron, angles 83 to 95°]", "F": "1 Al at 1.82 Å, 1 Mg at 1.99 Å and 1 Ga at 2.63 Å"}, "shortest_distances_of_other_pairs_Å": {"Mg–Al": 2.95}, "lowest_mixture_of_other_formulas": [{"formula": "AlF3", "space_group": "R-3c", "share_of_atoms": 0.444, "formation_energy_eV_per_atom": -3.87, "structure_is_from": "the Materials Project"}, {"formula": "MgF2", "space_group": "P4_2/mnm", "share_of_atoms": 0.333, "formation_energy_eV_per_atom": -3.835, "structure_is_from": "the Materials Project"}, {"formula": "GaF3", "space_group": "R-3c", "share_of_atoms": 0.148, "formation_energy_eV_per_atom": -2.903, "structure_is_from": "the Materials Project"}, {"formula": "Ga", "share_of_atoms": 0.074}], "energy_above_that_mixture_meV_per_atom": 123}, "structure": {"cell": {"a": 5.104, "c": 5.622}, "sites": [["Mg", "1a", 0, 0, 0], ["Ga", "1d", "1/3", "2/3", 0.5], ["Al", "1e", "2/3", "1/3", 0], ["F", "6l", 0.3584, 0.0553, 0.8185]], "relaxed_in": "r²SCAN", "before_relaxation": {"source": "a calculated one from the Alexandria database", "space_group": "P312", "cell": {"a": 5.195, "c": 5.614}, "sites": [["Mg", "1a", 0, 0, 0], ["Ga", "1d", "1/3", "2/3", 0.5], ["Al", "1e", "2/3", "1/3", 0], ["F", "6l", 0.3589, 0.0575, 0.816]]}}, "notes_on_the_results": {"notes": ["Through its 6 F, Mg shares edges with 3 Al, and corners with 6 Ga. Through its 6 F, Ga shares corners with 6 Mg and 6 Al. Through its 6 F, Al shares edges with 3 Mg, and corners with 6 Ga.", "The formation energy is relative to hcp Mg, α-Ga, fcc Al and F₂ molecules.", "No moments survive from a start with parallel spins.", "The band gap is indirect, from a point near k = (0.33, 0.33, 0.19) to M. The least direct gap lies at M. Here k is in the reciprocal axes of the conventional cell."]}, "run_times": {"relaxation_and_ground_state": ["The learned potential PET-MAD, first guess at the structure, which DFT may not use (9 atoms): 14 s on 4 vCPUs (AMD EPYC).", "r²SCAN single point (9 atoms, 81 k-points, spin-polarised): 11 s on 4 vCPUs (AMD EPYC).", "r²SCAN relaxation (9 atoms, 81 k-points, 7 steps): 11 s on 4 vCPUs (AMD EPYC).", "r²SCAN relaxation (9 atoms, 448 k-points, 2 steps): 9 s on 16 vCPUs (AMD EPYC).", "r²SCAN single point with band energies, 3 runs (9 atoms, 81 k-points): from 7 s (bands at 18 k-points) to 19 s (bands at 66 k-points) on 4 vCPUs (AMD EPYC), summing to 34 s.", "Together these used 7.1 vCPU-minutes."]}}